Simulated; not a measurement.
{"material": "amorphous Mg₀.₆Zr₀.₄O₁.₄ on 4H-SiC", "family": "amorphous insulators on GaN and silicon carbide", "design": {"channel": "4H-SiC", "host": "Mg", "guest": "Zr", "share": 0.4, "nitrogen": 0}, "what": "one periodic stack of amorphous Mg₀.₆Zr₀.₄O₁.₄ and 4H-SiC(0001), with two interfaces", "formula": "Mg27Zr18C120H24O75Si120", "method": "Quenched from the melt with the learned potential PET-MAD, and partly relaxed in r²SCAN with the channel's inner planes held. The barriers use this stack's line-up, HSE06 edges for the channel, and dielectric-dependent PBE0 edges for the vibrating glass. The channel is two mirrored halves, whose backs are capped with hydrogen and face each other across a gap.", "check_against_measurements": {"summary": "Barriers for holes were compared with 18 photoemission values from three groups, mostly of simple oxides on GaN. A change of insulator within one group's values was 0.63 eV off, against 1.03 eV for predicting no change, but among the metal oxides alone it was hardly better than predicting no change. Barriers for electrons failed the same check (1.6 eV off, no better than no change), and oxynitrides, the interface's own dipole and the other properties are unchecked.", "properties": {"barrier for holes": {"bar": "missed, with an error in a change of 0.63 eV, where 0.5 was allowed and predicting no change gives 1.03", "least_change_taken_as_resolved": "0.65 eV"}}, "failed": {"barrier for electrons": "an error in a change of 1.63 eV, against a bar of 0.50 and 1.60 for predicting no change"}}, "known_limit": "Against 12 measured cases on GaN and SiC, ten of this method's conduction edges were within about 0.8 eV, as often high as low. MgO's was about 3 eV too low, and that of an oxide of Al and Ti 1.5 eV too high. So a change in the barrier for electrons between insulators was no better than predicting none.", "caveats": ["By our own rule, a cell is partly crystallised if its cations' strongest Bragg peak is over half a perfect crystal's. Glassy ones have 0.15 to 0.4 of it, and some lie between.", "The hybrid's gaps of these glasses can miss those of real films by about 2 eV either way. Silica's is 9.9 eV against a measured 8.9 (Afanas'ev and Stesmans, 2000), and MgO's barriers on GaN are 2.3 eV for holes and 0.1 for electrons, against a measured 1.2 and 2.8 (Supardan and colleagues, 2019)."], "why_null": "On GaN, this method put the conduction edge about 3 eV too low for MgO, and 1.5 eV too high for an oxide of Al and Ti, so it gives no barrier for electrons for insulators like those.", "quench_ps": 13.8, "partly_crystallised": false, "strongest_bragg_peak_of_the_cations": 0.367, "barriers_ev": {"electrons": null, "holes": 2.673}, "r2scan_gap_at_one_k_point_ev": 2.518, "largest_force_left_ev_angstrom": 0.107, "structure_from_learned_potential": {"lattice_angstrom": [[9.228, 5.328, 0.0], [-9.228, 5.328, 0.0], [0.0, 0.0, 46.042]], "sites_fractional": [["Si", 0.002, 0.5001, 0.5961], ["Si", 0.1708, 0.8335, 0.5958], ["Si", 0.0038, 0.9988, 0.5954], ["Si", 0.1697, 0.3324, 0.5951], ["Si", 0.3348, 0.6671, 0.596], ["Si", 0.3376, 0.1673, 0.5947], ["Si", 0.5027, 0.5016, 0.5938], ["Si", 0.6691, 0.8341, 0.5951], ["Si", 0.5038, 1.0, 0.5955], ["Si", 0.6719, 0.3352, 0.5955], ["Si", 0.8357, 0.6676, 0.5952], ["Si", 0.8377, 0.1693, 0.5958], ["C", 0.1682, 0.6661, 0.5822], ["C", 0.3373, 0.001, 0.5816], ["C", 0.1694, 0.1656, 0.5816], ["C", 0.3349, 0.5001, 0.5817], ["C", 0.5024, 0.8334, 0.5817], ["C", 0.504, 0.3345, 0.5817], ["C", 0.6693, 0.6682, 0.5813], ["C", 0.837, 0.0014, 0.5824], ["C", 0.6707, 0.168, 0.5821], ["C", 0.8361, 0.5012, 0.5819], ["C", 0.0028, 0.8331, 0.5819], ["C", 0.0033, 0.3339, 0.582], ["Si", 0.1668, 0.6665, 0.5409], ["Si", 0.334, 0.0, 0.5406], ["Si", 0.1669, 0.1662, 0.5405], ["Si", 0.3333, 0.5002, 0.5405], ["Si", 0.5002, 0.8333, 0.5407], ["Si", 0.5007, 0.3334, 0.5404], ["Si", 0.667, 0.667, 0.5403], ["Si", 0.8339, 0.0004, 0.5408], ["Si", 0.6673, 0.1669, 0.5407], ["Si", 0.8339, 0.5003, 0.5407], ["Si", 0.0005, 0.8332, 0.5407], ["Si", 0.0005, 0.3335, 0.5407], ["C", 0.1667, 0.5, 0.527], ["C", 0.3333, 0.8333, 0.527], ["C", 0.1667, 1.0, 0.527], ["C", 0.3333, 0.3333, 0.527], ["C", 0.5, 0.6667, 0.527], ["C", 0.5, 0.1667, 0.527], ["C", 0.6667, 0.5, 0.527], ["C", 0.8333, 0.8333, 0.527], ["C", 0.6667, 1.0, 0.527], ["C", 0.8333, 0.3333, 0.527], ["C", 0.0, 0.6667, 0.527], ["C", 0.0, 0.1667, 0.527], ["Si", 0.1667, 0.5, 0.4858], ["Si", 0.3333, 0.8333, 0.4858], ["Si", 0.1667, 1.0, 0.4858], ["Si", 0.3333, 0.3333, 0.4858], ["Si", 0.5, 0.6667, 0.4858], ["Si", 0.5, 0.1667, 0.4858], ["Si", 0.6667, 0.5, 0.4858], ["Si", 0.8333, 0.8333, 0.4858], ["Si", 0.6667, 1.0, 0.4858], ["Si", 0.8333, 0.3333, 0.4858], ["Si", 0.0, 0.6667, 0.4858], ["Si", 0.0, 0.1667, 0.4858], ["C", 0.1667, 0.6667, 0.4721], ["C", 0.3333, 0.0, 0.4721], ["C", 0.1667, 0.1667, 0.4721], ["C", 0.3333, 0.5, 0.4721], ["C", 0.5, 0.8333, 0.4721], ["C", 0.5, 0.3333, 0.4721], ["C", 0.6667, 0.6667, 0.4721], ["C", 0.8333, 0.0, 0.4721], ["C", 0.6667, 0.1667, 0.4721], ["C", 0.8333, 0.5, 0.4721], ["C", 0.0, 0.8333, 0.4721], ["C", 0.0, 0.3333, 0.4721], ["Si", 0.1667, 0.6667, 0.4311], ["Si", 0.3333, 0.0, 0.4311], ["Si", 0.1667, 0.1667, 0.4311], ["Si", 0.3333, 0.5, 0.4311], ["Si", 0.5, 0.8333, 0.4311], ["Si", 0.5, 0.3333, 0.4311], ["Si", 0.6667, 0.6667, 0.4311], ["Si", 0.8333, 0.0, 0.4311], ["Si", 0.6667, 0.1667, 0.4311], ["Si", 0.8333, 0.5, 0.4311], ["Si", 0.0, 0.8333, 0.4311], ["Si", 0.0, 0.3333, 0.4311], ["C", 1.0, 0.5, 0.4176], ["C", 0.1667, 0.8333, 0.4176], ["C", 0.0, 0.0, 0.4176], ["C", 0.1667, 0.3333, 0.4176], ["C", 0.3333, 0.6667, 0.4176], ["C", 0.3333, 0.1667, 0.4176], ["C", 0.5, 0.5, 0.4176], ["C", 0.6667, 0.8333, 0.4176], ["C", 0.5, 1.0, 0.4176], ["C", 0.6667, 0.3333, 0.4176], ["C", 0.8333, 0.6667, 0.4176], ["C", 0.8333, 0.1667, 0.4176], ["Si", 1.0, 0.5, 0.3765], ["Si", 0.1667, 0.8333, 0.3765], ["Si", 0.0, 0.0, 0.3765], ["Si", 0.1667, 0.3333, 0.3765], ["Si", 0.3333, 0.6667, 0.3765], ["Si", 0.3333, 0.1667, 0.3765], ["Si", 0.5, 0.5, 0.3765], ["Si", 0.6667, 0.8333, 0.3765], ["Si", 0.5, 1.0, 0.3765], ["Si", 0.6667, 0.3333, 0.3765], ["Si", 0.8333, 0.6667, 0.3765], ["Si", 0.8333, 0.1667, 0.3765], ["C", 0.1667, 0.6667, 0.3628], ["C", 0.3333, 0.0, 0.3628], ["C", 0.1667, 0.1667, 0.3628], ["C", 0.3333, 0.5, 0.3628], ["C", 0.5, 0.8333, 0.3628], ["C", 0.5, 0.3333, 0.3628], ["C", 0.6667, 0.6667, 0.3628], ["C", 0.8333, 0.0, 0.3628], ["C", 0.6667, 0.1667, 0.3628], ["C", 0.8333, 0.5, 0.3628], ["C", 0.0, 0.8333, 0.3628], ["C", 0.0, 0.3333, 0.3628], ["H", 0.1667, 0.6667, 0.3395], ["H", 0.3333, 0.0, 0.3395], ["H", 0.1667, 0.1667, 0.3395], ["H", 0.3333, 0.5, 0.3395], ["H", 0.5, 0.8333, 0.3395], ["H", 0.5, 0.3333, 0.3395], ["H", 0.6667, 0.6667, 0.3395], ["H", 0.8333, 0.0, 0.3395], ["H", 0.6667, 0.1667, 0.3395], ["H", 0.8333, 0.5, 0.3395], ["H", 0.0, 0.8333, 0.3395], ["H", 0.0, 0.3333, 0.3395], ["Si", 0.004, 0.5082, 0.9992], ["Si", 0.1697, 0.843, 0.9998], ["Si", 0.9993, 0.0062, 0.9996], ["Si", 0.1678, 0.3367, 0.0001], ["Si", 0.3355, 0.6746, 0.9983], ["Si", 0.3351, 0.1732, 0.9998], ["Si", 0.4997, 0.5035, 0.0003], ["Si", 0.6676, 0.8366, 0.9987], ["Si", 0.4999, 0.0049, 0.999], ["Si", 0.6677, 0.3414, 0.9995], ["Si", 0.8354, 0.6725, 0.9992], ["Si", 0.8339, 0.1711, 0.002], ["C", 0.169, 0.6738, 0.0128], ["C", 0.3353, 0.0068, 0.0136], ["C", 0.1672, 0.1702, 0.0134], ["C", 0.3333, 0.5053, 0.0128], ["C", 0.502, 0.8385, 0.0127], ["C", 0.5007, 0.3376, 0.0137], ["C", 0.6673, 0.6699, 0.0133], ["C", 0.8329, 0.0028, 0.0138], ["C", 0.6661, 0.1721, 0.0131], ["C", 0.8363, 0.5058, 0.0132], ["C", 0.001, 0.8395, 0.0128], ["C", 0.0027, 0.3398, 0.0136], ["Si", 0.1671, 0.6678, 0.0542], ["Si", 0.3337, 0.0012, 0.0546], ["Si", 0.1667, 0.167, 0.0546], ["Si", 0.3333, 0.5012, 0.0543], ["Si", 0.5003, 0.8341, 0.0541], ["Si", 0.5002, 0.3339, 0.0547], ["Si", 0.6668, 0.6672, 0.0544], ["Si", 0.833, 0.9999, 0.0547], ["Si", 0.666, 0.1674, 0.0545], ["Si", 0.8339, 0.5011, 0.0544], ["Si", 0.0001, 0.8343, 0.0543], ["Si", 0.0008, 0.3349, 0.0547], ["C", 0.1667, 0.5, 0.0682], ["C", 0.3333, 0.8333, 0.0682], ["C", 0.1667, 1.0, 0.0682], ["C", 0.3333, 0.3333, 0.0682], ["C", 0.5, 0.6667, 0.0682], ["C", 0.5, 0.1667, 0.0682], ["C", 0.6667, 0.5, 0.0682], ["C", 0.8333, 0.8333, 0.0682], ["C", 0.6667, 1.0, 0.0682], ["C", 0.8333, 0.3333, 0.0682], ["C", 0.0, 0.6667, 0.0682], ["C", 0.0, 0.1667, 0.0682], ["Si", 0.1667, 0.5, 0.1094], ["Si", 0.3333, 0.8333, 0.1094], ["Si", 0.1667, 1.0, 0.1094], ["Si", 0.3333, 0.3333, 0.1094], ["Si", 0.5, 0.6667, 0.1094], ["Si", 0.5, 0.1667, 0.1094], ["Si", 0.6667, 0.5, 0.1094], ["Si", 0.8333, 0.8333, 0.1094], ["Si", 0.6667, 1.0, 0.1094], ["Si", 0.8333, 0.3333, 0.1094], ["Si", 0.0, 0.6667, 0.1094], ["Si", 0.0, 0.1667, 0.1094], ["C", 0.1667, 0.6667, 0.1231], ["C", 0.3333, 0.0, 0.1231], ["C", 0.1667, 0.1667, 0.1231], ["C", 0.3333, 0.5, 0.1231], ["C", 0.5, 0.8333, 0.1231], ["C", 0.5, 0.3333, 0.1231], ["C", 0.6667, 0.6667, 0.1231], ["C", 0.8333, 0.0, 0.1231], ["C", 0.6667, 0.1667, 0.1231], ["C", 0.8333, 0.5, 0.1231], ["C", 0.0, 0.8333, 0.1231], ["C", 0.0, 0.3333, 0.1231], ["Si", 0.1667, 0.6667, 0.1641], ["Si", 0.3333, 0.0, 0.1641], ["Si", 0.1667, 0.1667, 0.1641], ["Si", 0.3333, 0.5, 0.1641], ["Si", 0.5, 0.8333, 0.1641], ["Si", 0.5, 0.3333, 0.1641], ["Si", 0.6667, 0.6667, 0.1641], ["Si", 0.8333, 0.0, 0.1641], ["Si", 0.6667, 0.1667, 0.1641], ["Si", 0.8333, 0.5, 0.1641], ["Si", 0.0, 0.8333, 0.1641], ["Si", 0.0, 0.3333, 0.1641], ["C", 1.0, 0.5, 0.1776], ["C", 0.1667, 0.8333, 0.1776], ["C", 0.0, 0.0, 0.1776], ["C", 0.1667, 0.3333, 0.1776], ["C", 0.3333, 0.6667, 0.1776], ["C", 0.3333, 0.1667, 0.1776], ["C", 0.5, 0.5, 0.1776], ["C", 0.6667, 0.8333, 0.1776], ["C", 0.5, 1.0, 0.1776], ["C", 0.6667, 0.3333, 0.1776], ["C", 0.8333, 0.6667, 0.1776], ["C", 0.8333, 0.1667, 0.1776], ["Si", 1.0, 0.5, 0.2187], ["Si", 0.1667, 0.8333, 0.2187], ["Si", 0.0, 0.0, 0.2187], ["Si", 0.1667, 0.3333, 0.2187], ["Si", 0.3333, 0.6667, 0.2187], ["Si", 0.3333, 0.1667, 0.2187], ["Si", 0.5, 0.5, 0.2187], ["Si", 0.6667, 0.8333, 0.2187], ["Si", 0.5, 1.0, 0.2187], ["Si", 0.6667, 0.3333, 0.2187], ["Si", 0.8333, 0.6667, 0.2187], ["Si", 0.8333, 0.1667, 0.2187], ["C", 0.1667, 0.6667, 0.2324], ["C", 0.3333, 0.0, 0.2324], ["C", 0.1667, 0.1667, 0.2324], ["C", 0.3333, 0.5, 0.2324], ["C", 0.5, 0.8333, 0.2324], ["C", 0.5, 0.3333, 0.2324], ["C", 0.6667, 0.6667, 0.2324], ["C", 0.8333, 0.0, 0.2324], ["C", 0.6667, 0.1667, 0.2324], ["C", 0.8333, 0.5, 0.2324], ["C", 0.0, 0.8333, 0.2324], ["C", 0.0, 0.3333, 0.2324], ["H", 0.1667, 0.6667, 0.2557], ["H", 0.3333, 0.0, 0.2557], ["H", 0.1667, 0.1667, 0.2557], ["H", 0.3333, 0.5, 0.2557], ["H", 0.5, 0.8333, 0.2557], ["H", 0.5, 0.3333, 0.2557], ["H", 0.6667, 0.6667, 0.2557], ["H", 0.8333, 0.0, 0.2557], ["H", 0.6667, 0.1667, 0.2557], ["H", 0.8333, 0.5, 0.2557], ["H", 0.0, 0.8333, 0.2557], ["H", 0.0, 0.3333, 0.2557], ["O", 0.1053, 0.949, 0.8697], ["Mg", 0.008, 0.1597, 0.6567], ["Mg", 0.882, 0.7903, 0.7644], ["Zr", 0.6711, 0.665, 0.8194], ["Mg", 0.5011, 0.6826, 0.6542], ["O", 0.5103, 0.0024, 0.6311], ["O", 0.9654, 0.4827, 0.7886], ["O", 0.8645, 0.2569, 0.9138], ["Zr", 0.4853, 0.2513, 0.8769], ["O", 0.2413, 0.1873, 0.7385], ["O", 0.1745, 0.32, 0.6308], ["Mg", 0.3161, 0.8168, 0.657], ["O", 0.2595, 0.8369, 0.9101], ["O", 0.6278, 0.0302, 0.8025], ["Zr", 0.0052, 0.6855, 0.7069], ["Mg", 0.7649, 0.8862, 0.8798], ["Mg", 0.7612, 0.4482, 0.777], ["O", 0.3495, 0.0083, 0.6795], ["O", 0.8427, 0.1831, 0.9666], ["Zr", 0.697, 0.119, 0.8899], ["O", 0.0441, 0.7316, 0.7499], ["O", 0.6719, 0.8332, 0.9633], ["O", 0.5094, 0.3355, 0.6814], ["O", 0.5967, 0.7327, 0.8554], ["O", 0.8518, 0.8581, 0.8369], ["Mg", 0.5102, 0.1645, 0.6541], ["O", 0.0115, 0.3114, 0.6845], ["O", 0.3352, 0.6847, 0.9628], ["O", 0.5784, 0.2547, 0.7895], ["O", 0.1888, 0.1745, 0.68], ["O", 0.0218, 0.8433, 0.6816], ["Zr", 0.0555, 0.9212, 0.8274], ["O", 0.4855, 0.8266, 0.6809], ["Mg", 0.1817, 0.9937, 0.655], ["O", 0.7211, 0.8393, 0.7879], ["O", 0.3299, 0.3243, 0.8647], ["O", 0.52, 0.1258, 0.9073], ["O", 0.2952, 0.682, 0.778], ["Zr", 0.3385, 0.358, 0.9332], ["Zr", 0.1175, 0.6829, 0.787], ["Mg", 0.1712, 0.6884, 0.9434], ["O", 0.9381, 0.0224, 0.9054], ["Zr", 0.6034, 0.5882, 0.7185], ["Mg", 0.6703, 0.5227, 0.9431], ["Mg", 0.8328, 0.3433, 0.9478], ["O", 0.3189, 0.3102, 0.7898], ["O", 0.2904, 0.153, 0.9079], ["O", 0.3805, 0.0781, 0.8483], ["O", 0.7257, 0.7079, 0.908], ["Zr", 0.8748, 0.346, 0.6633], ["O", 0.8338, 0.6781, 0.9636], ["O", 0.4885, 0.006, 0.9634], ["Zr", 0.1342, 0.1488, 0.8776], ["Zr", 0.6235, 0.1212, 0.7624], ["O", 0.6721, 0.8352, 0.6311], ["O", 0.1673, 0.3229, 0.9639], ["O", 0.6605, 0.2463, 0.8601], ["Mg", 0.3252, 0.5108, 0.7715], ["O", 0.3437, 0.1732, 0.631], ["O", 0.8322, 0.4913, 0.6884], ["O", 0.6235, 0.9206, 0.9049], ["O", 0.8358, 0.9955, 0.6762], ["Mg", 0.9646, 0.3429, 0.7627], ["Zr", 0.843, 0.831, 0.6623], ["Mg", 0.6794, 0.4988, 0.6542], ["Mg", 0.5228, 0.7895, 0.7724], ["O", 0.5884, 0.4784, 0.8474], ["O", 0.1816, 0.8417, 0.6308], ["O", 0.4684, 0.6344, 0.7401], ["O", 0.8062, 0.7283, 0.7256], ["O", 0.4939, 0.492, 0.9646], ["O", 0.8156, 0.6383, 0.7944], ["Zr", 0.8123, 0.0199, 0.8147], ["Mg", 0.4418, 0.2715, 0.7616], ["O", 0.3411, 0.6727, 0.6312], ["O", 0.1809, 0.6832, 0.6966], ["O", 0.8423, 0.1733, 0.6322], ["O", 0.6767, 0.3588, 0.9638], ["O", 0.8255, 0.6687, 0.6308], ["Zr", 0.5491, 0.5812, 0.8851], ["Mg", 0.8394, 0.8395, 0.9407], ["O", 0.54, 0.4065, 0.9107], ["O", 0.7846, 0.303, 0.745], ["O", 0.5016, 0.5013, 0.6301], ["O", 0.0455, 0.9626, 0.7831], ["Mg", 0.2535, 0.8909, 0.8688], ["O", 0.1799, 0.8552, 0.9641], ["Zr", 0.3437, 0.3491, 0.6585], ["O", 0.008, 0.5126, 0.9629], ["Mg", 0.3273, 0.1365, 0.7067], ["O", 0.1462, 0.3668, 0.7505], ["O", 0.9879, 0.0133, 0.9635], ["O", 0.5514, 0.9356, 0.7424], ["Mg", 0.3516, 0.666, 0.7083], ["O", 0.6745, 0.3364, 0.6316], ["Mg", 0.5079, 0.7749, 0.936], ["Zr", 0.3465, 0.0197, 0.9357], ["O", 0.4866, 0.1459, 0.733], ["O", 0.1486, 0.295, 0.9094], ["O", 0.1513, 0.7949, 0.8254], ["Mg", 0.5585, 0.143, 0.8251], ["O", 0.4044, 0.5617, 0.9148], ["O", 0.6705, 0.1742, 0.6812], ["O", 0.9246, 0.1637, 0.7825], ["O", 0.0777, 0.1271, 0.8309], ["Mg", 0.661, 0.321, 0.7117], ["Mg", 0.1662, 0.3132, 0.7103], ["Mg", 0.6691, 0.9995, 0.6568], ["O", 0.3491, 0.4902, 0.6888], ["Mg", 0.3958, 0.4006, 0.8263], ["O", 0.0074, 0.9951, 0.6317], ["Mg", 0.499, 0.9925, 0.7048], ["Zr", 0.9818, 0.1736, 0.9365], ["O", 0.7874, 0.0633, 0.8559], ["Zr", 0.1263, 0.1766, 0.7743], ["O", 0.6524, 0.6507, 0.6757], ["O", 0.6124, 0.4373, 0.7422], ["O", 0.3356, 0.1794, 0.9636], ["O", 0.4762, 0.583, 0.8018], ["O", 0.9894, 0.485, 0.6314]]}, "structure_after_r2scan": {"lattice_angstrom": [[9.228, 5.328, 0.0], [-9.228, 5.328, 0.0], [0.0, 0.0, 46.042]], "sites_fractional": [["Si", 1.0, 0.4982, 0.5963], ["Si", 0.1683, 0.8316, 0.5956], ["Si", 0.0013, 0.9965, 0.5954], ["Si", 0.1674, 0.3306, 0.5951], ["Si", 0.3329, 0.6651, 0.5957], ["Si", 0.3353, 0.1654, 0.5947], ["Si", 0.5004, 0.4994, 0.5939], ["Si", 0.6671, 0.8323, 0.595], ["Si", 0.5017, 0.9982, 0.5952], ["Si", 0.6698, 0.3333, 0.5955], ["Si", 0.8335, 0.6656, 0.5954], ["Si", 0.8355, 0.1672, 0.5958], ["C", 0.1662, 0.6643, 0.5822], ["C", 0.3353, 0.9994, 0.5816], ["C", 0.1673, 0.1639, 0.5817], ["C", 0.333, 0.4983, 0.5817], ["C", 0.5008, 0.832, 0.5815], ["C", 0.5022, 0.3328, 0.5818], ["C", 0.6671, 0.6662, 0.5814], ["C", 0.8352, 0.9998, 0.5824], ["C", 0.6688, 0.1664, 0.5821], ["C", 0.8345, 0.4997, 0.582], ["C", 0.0007, 0.8313, 0.5819], ["C", 0.0015, 0.3324, 0.5821], ["Si", 0.1663, 0.666, 0.541], ["Si", 0.3336, 0.9998, 0.5406], ["Si", 0.1665, 0.1658, 0.5406], ["Si", 0.333, 0.4998, 0.5406], ["Si", 0.5, 0.833, 0.5406], ["Si", 0.5005, 0.3331, 0.5405], ["Si", 0.6666, 0.6666, 0.5404], ["Si", 0.8336, 0.0001, 0.5408], ["Si", 0.6671, 0.1667, 0.5408], ["Si", 0.8336, 0.5001, 0.5408], ["Si", 0.0001, 0.8328, 0.5408], ["Si", 0.0002, 0.3332, 0.5408], ["C", 0.1667, 0.5, 0.527], ["C", 0.3333, 0.8333, 0.527], ["C", 0.1667, 1.0, 0.527], ["C", 0.3333, 0.3333, 0.527], ["C", 0.5, 0.6667, 0.527], ["C", 0.5, 0.1667, 0.527], ["C", 0.6667, 0.5, 0.527], ["C", 0.8333, 0.8333, 0.527], ["C", 0.6667, 1.0, 0.527], ["C", 0.8333, 0.3333, 0.527], ["C", 0.0, 0.6667, 0.527], ["C", 0.0, 0.1667, 0.527], ["Si", 0.1667, 0.5, 0.4858], ["Si", 0.3333, 0.8333, 0.4858], ["Si", 0.1667, 1.0, 0.4858], ["Si", 0.3333, 0.3333, 0.4858], ["Si", 0.5, 0.6667, 0.4858], ["Si", 0.5, 0.1667, 0.4858], ["Si", 0.6667, 0.5, 0.4858], ["Si", 0.8333, 0.8333, 0.4858], ["Si", 0.6667, 1.0, 0.4858], ["Si", 0.8333, 0.3333, 0.4858], ["Si", 0.0, 0.6667, 0.4858], ["Si", 0.0, 0.1667, 0.4858], ["C", 0.1667, 0.6667, 0.4721], ["C", 0.3333, 0.0, 0.4721], ["C", 0.1667, 0.1667, 0.4721], ["C", 0.3333, 0.5, 0.4721], ["C", 0.5, 0.8333, 0.4721], ["C", 0.5, 0.3333, 0.4721], ["C", 0.6667, 0.6667, 0.4721], ["C", 0.8333, 0.0, 0.4721], ["C", 0.6667, 0.1667, 0.4721], ["C", 0.8333, 0.5, 0.4721], ["C", 0.0, 0.8333, 0.4721], ["C", 0.0, 0.3333, 0.4721], ["Si", 0.1667, 0.6667, 0.4311], ["Si", 0.3333, 0.0, 0.4311], ["Si", 0.1667, 0.1667, 0.4311], ["Si", 0.3333, 0.5, 0.4311], ["Si", 0.5, 0.8333, 0.4311], ["Si", 0.5, 0.3333, 0.4311], ["Si", 0.6667, 0.6667, 0.4311], ["Si", 0.8333, 0.0, 0.4311], ["Si", 0.6667, 0.1667, 0.4311], ["Si", 0.8333, 0.5, 0.4311], ["Si", 0.0, 0.8333, 0.4311], ["Si", 0.0, 0.3333, 0.4311], ["C", 1.0, 0.5, 0.4176], ["C", 0.1667, 0.8333, 0.4176], ["C", 0.0, 0.0, 0.4176], ["C", 0.1667, 0.3333, 0.4176], ["C", 0.3333, 0.6667, 0.4176], ["C", 0.3333, 0.1667, 0.4176], ["C", 0.5, 0.5, 0.4176], ["C", 0.6667, 0.8333, 0.4176], ["C", 0.5, 1.0, 0.4176], ["C", 0.6667, 0.3333, 0.4176], ["C", 0.8333, 0.6667, 0.4176], ["C", 0.8333, 0.1667, 0.4176], ["Si", 1.0, 0.5, 0.3765], ["Si", 0.1667, 0.8333, 0.3765], ["Si", 0.0, 0.0, 0.3765], ["Si", 0.1667, 0.3333, 0.3765], ["Si", 0.3333, 0.6667, 0.3765], ["Si", 0.3333, 0.1667, 0.3765], ["Si", 0.5, 0.5, 0.3765], ["Si", 0.6667, 0.8333, 0.3765], ["Si", 0.5, 1.0, 0.3765], ["Si", 0.6667, 0.3333, 0.3765], ["Si", 0.8333, 0.6667, 0.3765], ["Si", 0.8333, 0.1667, 0.3765], ["C", 0.1667, 0.6667, 0.3628], ["C", 0.3333, 0.0, 0.3628], ["C", 0.1667, 0.1667, 0.3628], ["C", 0.3333, 0.5, 0.3628], ["C", 0.5, 0.8333, 0.3628], ["C", 0.5, 0.3333, 0.3628], ["C", 0.6667, 0.6667, 0.3628], ["C", 0.8333, 0.0, 0.3628], ["C", 0.6667, 0.1667, 0.3628], ["C", 0.8333, 0.5, 0.3628], ["C", 0.0, 0.8333, 0.3628], ["C", 0.0, 0.3333, 0.3628], ["H", 0.1667, 0.6667, 0.3395], ["H", 0.3333, 0.0, 0.3395], ["H", 0.1667, 0.1667, 0.3395], ["H", 0.3333, 0.5, 0.3395], ["H", 0.5, 0.8333, 0.3395], ["H", 0.5, 0.3333, 0.3395], ["H", 0.6667, 0.6667, 0.3395], ["H", 0.8333, 0.0, 0.3395], ["H", 0.6667, 0.1667, 0.3395], ["H", 0.8333, 0.5, 0.3395], ["H", 0.0, 0.8333, 0.3395], ["H", 0.0, 0.3333, 0.3395], ["Si", 0.0005, 0.5027, 0.9992], ["Si", 0.167, 0.8376, 0.0], ["Si", 0.9962, 0.0006, 0.9998], ["Si", 0.1642, 0.3315, 0.0004], ["Si", 0.3331, 0.6696, 0.9987], ["Si", 0.3327, 0.1678, 0.0003], ["Si", 0.4963, 0.4985, 0.0004], ["Si", 0.6645, 0.8321, 0.9987], ["Si", 0.4983, 0.0007, 0.9996], ["Si", 0.6657, 0.337, 0.9996], ["Si", 0.8322, 0.6676, 0.9989], ["Si", 0.8313, 0.1668, 0.0023], ["C", 0.1663, 0.6689, 0.0129], ["C", 0.3329, 0.0021, 0.0138], ["C", 0.1648, 0.1656, 0.0135], ["C", 0.3306, 0.5007, 0.0129], ["C", 0.4998, 0.8343, 0.0129], ["C", 0.4986, 0.3336, 0.0138], ["C", 0.6647, 0.6658, 0.0131], ["C", 0.8304, 0.9988, 0.0138], ["C", 0.6644, 0.1685, 0.0134], ["C", 0.834, 0.5021, 0.0132], ["C", 0.9984, 0.8347, 0.0128], ["C", 0.0002, 0.3356, 0.0138], ["Si", 0.1665, 0.6669, 0.0542], ["Si", 0.3333, 0.0004, 0.0546], ["Si", 0.1662, 0.166, 0.0546], ["Si", 0.3328, 0.5003, 0.0543], ["Si", 0.5001, 0.8334, 0.0542], ["Si", 0.5, 0.3332, 0.0547], ["Si", 0.6663, 0.6664, 0.0542], ["Si", 0.8324, 0.9991, 0.0547], ["Si", 0.6657, 0.1669, 0.0546], ["Si", 0.8336, 0.5005, 0.0543], ["Si", 0.9995, 0.8334, 0.0543], ["Si", 0.0005, 0.3343, 0.0547], ["C", 0.1667, 0.5, 0.0682], ["C", 0.3333, 0.8333, 0.0682], ["C", 0.1667, 1.0, 0.0682], ["C", 0.3333, 0.3333, 0.0682], ["C", 0.5, 0.6667, 0.0682], ["C", 0.5, 0.1667, 0.0682], ["C", 0.6667, 0.5, 0.0682], ["C", 0.8333, 0.8333, 0.0682], ["C", 0.6667, 1.0, 0.0682], ["C", 0.8333, 0.3333, 0.0682], ["C", 0.0, 0.6667, 0.0682], ["C", 0.0, 0.1667, 0.0682], ["Si", 0.1667, 0.5, 0.1094], ["Si", 0.3333, 0.8333, 0.1094], ["Si", 0.1667, 1.0, 0.1094], ["Si", 0.3333, 0.3333, 0.1094], ["Si", 0.5, 0.6667, 0.1094], ["Si", 0.5, 0.1667, 0.1094], ["Si", 0.6667, 0.5, 0.1094], ["Si", 0.8333, 0.8333, 0.1094], ["Si", 0.6667, 1.0, 0.1094], ["Si", 0.8333, 0.3333, 0.1094], ["Si", 0.0, 0.6667, 0.1094], ["Si", 0.0, 0.1667, 0.1094], ["C", 0.1667, 0.6667, 0.1231], ["C", 0.3333, 0.0, 0.1231], ["C", 0.1667, 0.1667, 0.1231], ["C", 0.3333, 0.5, 0.1231], ["C", 0.5, 0.8333, 0.1231], ["C", 0.5, 0.3333, 0.1231], ["C", 0.6667, 0.6667, 0.1231], ["C", 0.8333, 0.0, 0.1231], ["C", 0.6667, 0.1667, 0.1231], ["C", 0.8333, 0.5, 0.1231], ["C", 0.0, 0.8333, 0.1231], ["C", 0.0, 0.3333, 0.1231], ["Si", 0.1667, 0.6667, 0.1641], ["Si", 0.3333, 0.0, 0.1641], ["Si", 0.1667, 0.1667, 0.1641], ["Si", 0.3333, 0.5, 0.1641], ["Si", 0.5, 0.8333, 0.1641], ["Si", 0.5, 0.3333, 0.1641], ["Si", 0.6667, 0.6667, 0.1641], ["Si", 0.8333, 0.0, 0.1641], ["Si", 0.6667, 0.1667, 0.1641], ["Si", 0.8333, 0.5, 0.1641], ["Si", 0.0, 0.8333, 0.1641], ["Si", 0.0, 0.3333, 0.1641], ["C", 1.0, 0.5, 0.1776], ["C", 0.1667, 0.8333, 0.1776], ["C", 0.0, 0.0, 0.1776], ["C", 0.1667, 0.3333, 0.1776], ["C", 0.3333, 0.6667, 0.1776], ["C", 0.3333, 0.1667, 0.1776], ["C", 0.5, 0.5, 0.1776], ["C", 0.6667, 0.8333, 0.1776], ["C", 0.5, 1.0, 0.1776], ["C", 0.6667, 0.3333, 0.1776], ["C", 0.8333, 0.6667, 0.1776], ["C", 0.8333, 0.1667, 0.1776], ["Si", 1.0, 0.5, 0.2187], ["Si", 0.1667, 0.8333, 0.2187], ["Si", 0.0, 0.0, 0.2187], ["Si", 0.1667, 0.3333, 0.2187], ["Si", 0.3333, 0.6667, 0.2187], ["Si", 0.3333, 0.1667, 0.2187], ["Si", 0.5, 0.5, 0.2187], ["Si", 0.6667, 0.8333, 0.2187], ["Si", 0.5, 1.0, 0.2187], ["Si", 0.6667, 0.3333, 0.2187], ["Si", 0.8333, 0.6667, 0.2187], ["Si", 0.8333, 0.1667, 0.2187], ["C", 0.1667, 0.6667, 0.2324], ["C", 0.3333, 0.0, 0.2324], ["C", 0.1667, 0.1667, 0.2324], ["C", 0.3333, 0.5, 0.2324], ["C", 0.5, 0.8333, 0.2324], ["C", 0.5, 0.3333, 0.2324], ["C", 0.6667, 0.6667, 0.2324], ["C", 0.8333, 0.0, 0.2324], ["C", 0.6667, 0.1667, 0.2324], ["C", 0.8333, 0.5, 0.2324], ["C", 0.0, 0.8333, 0.2324], ["C", 0.0, 0.3333, 0.2324], ["H", 0.1667, 0.6667, 0.2557], ["H", 0.3333, 0.0, 0.2557], ["H", 0.1667, 0.1667, 0.2557], ["H", 0.3333, 0.5, 0.2557], ["H", 0.5, 0.8333, 0.2557], ["H", 0.5, 0.3333, 0.2557], ["H", 0.6667, 0.6667, 0.2557], ["H", 0.8333, 0.0, 0.2557], ["H", 0.6667, 0.1667, 0.2557], ["H", 0.8333, 0.5, 0.2557], ["H", 0.0, 0.8333, 0.2557], ["H", 0.0, 0.3333, 0.2557], ["O", 0.0854, 0.9141, 0.8713], ["Mg", 0.003, 0.155, 0.6566], ["Mg", 0.8531, 0.7583, 0.7662], ["Zr", 0.637, 0.6236, 0.8194], ["Mg", 0.4984, 0.6781, 0.6536], ["O", 0.5061, 0.9987, 0.6309], ["O", 0.9629, 0.4676, 0.7901], ["O", 0.8572, 0.2405, 0.9133], ["Zr", 0.479, 0.2301, 0.8775], ["O", 0.2296, 0.1708, 0.7376], ["O", 0.1707, 0.3176, 0.6309], ["Mg", 0.3243, 0.8242, 0.6542], ["O", 0.2576, 0.8221, 0.9109], ["O", 0.6088, 0.9975, 0.7997], ["Zr", 0.9931, 0.677, 0.7083], ["Mg", 0.7382, 0.8556, 0.8785], ["Mg", 0.7552, 0.4276, 0.7787], ["O", 0.3449, 0.003, 0.679], ["O", 0.8377, 0.1767, 0.9668], ["Zr", 0.688, 0.0987, 0.8899], ["O", 0.0261, 0.7159, 0.752], ["O", 0.6662, 0.8263, 0.9632], ["O", 0.5035, 0.3295, 0.6817], ["O", 0.5612, 0.6939, 0.8542], ["O", 0.8212, 0.8182, 0.8383], ["Mg", 0.5068, 0.162, 0.6538], ["O", 0.0061, 0.3053, 0.6848], ["O", 0.3318, 0.6765, 0.9632], ["O", 0.5754, 0.2338, 0.7902], ["O", 0.1835, 0.1687, 0.6797], ["O", 0.0141, 0.8367, 0.6826], ["Zr", 0.0275, 0.8916, 0.8296], ["O", 0.479, 0.8212, 0.6801], ["Mg", 0.1742, 0.9868, 0.6553], ["O", 0.6861, 0.7979, 0.7889], ["O", 0.3135, 0.2931, 0.8659], ["O", 0.5224, 0.1166, 0.9089], ["O", 0.2953, 0.6802, 0.7792], ["Zr", 0.3282, 0.3356, 0.9347], ["Zr", 0.1095, 0.6693, 0.7875], ["Mg", 0.167, 0.6764, 0.9441], ["O", 0.9175, 0.9999, 0.9058], ["Zr", 0.5866, 0.5721, 0.7184], ["Mg", 0.6613, 0.5124, 0.9431], ["Mg", 0.8264, 0.3333, 0.947], ["O", 0.2861, 0.2101, 0.7945], ["O", 0.2813, 0.1265, 0.9087], ["O", 0.3753, 0.0529, 0.8503], ["O", 0.7023, 0.6847, 0.9079], ["Zr", 0.871, 0.3427, 0.6633], ["O", 0.827, 0.67, 0.9632], ["O", 0.4879, 0.001, 0.9642], ["Zr", 0.1196, 0.1175, 0.8798], ["Zr", 0.6246, 0.1115, 0.7617], ["O", 0.669, 0.8326, 0.6311], ["O", 0.1594, 0.3133, 0.9643], ["O", 0.6531, 0.2256, 0.86], ["Mg", 0.3167, 0.5117, 0.7704], ["O", 0.3404, 0.1704, 0.631], ["O", 0.825, 0.4839, 0.6885], ["O", 0.6062, 0.8975, 0.9042], ["O", 0.8313, 0.9905, 0.6767], ["Mg", 0.959, 0.3273, 0.764], ["Zr", 0.8379, 0.8259, 0.6625], ["Mg", 0.6755, 0.4952, 0.6544], ["Mg", 0.515, 0.7944, 0.771], ["O", 0.5697, 0.444, 0.8486], ["O", 0.1774, 0.8388, 0.6306], ["O", 0.4592, 0.6295, 0.7399], ["O", 0.7905, 0.7077, 0.7264], ["O", 0.4866, 0.4835, 0.9646], ["O", 0.7927, 0.6082, 0.7963], ["Zr", 0.7957, 0.987, 0.8137], ["Mg", 0.4316, 0.2474, 0.7631], ["O", 0.339, 0.6694, 0.6309], ["O", 0.1682, 0.6715, 0.701], ["O", 0.8386, 0.1694, 0.6322], ["O", 0.6736, 0.3522, 0.9639], ["O", 0.8219, 0.6654, 0.6309], ["Zr", 0.5242, 0.5501, 0.8851], ["Mg", 0.8281, 0.8274, 0.9399], ["O", 0.5263, 0.3853, 0.9115], ["O", 0.7834, 0.2998, 0.7453], ["O", 0.4973, 0.4972, 0.6304], ["O", 0.9979, 0.936, 0.7855], ["Mg", 0.2416, 0.8681, 0.8697], ["O", 0.1767, 0.8459, 0.9643], ["Zr", 0.3375, 0.3435, 0.6582], ["O", 0.0019, 0.5032, 0.9629], ["Mg", 0.3256, 0.1321, 0.7061], ["O", 0.1432, 0.3515, 0.7527], ["O", 0.9812, 0.0022, 0.9637], ["O", 0.551, 0.9304, 0.7399], ["Mg", 0.3464, 0.6626, 0.7074], ["O", 0.671, 0.3333, 0.6317], ["Mg", 0.4994, 0.7531, 0.9359], ["Zr", 0.3434, 0.0048, 0.9364], ["O", 0.4813, 0.1345, 0.733], ["O", 0.1399, 0.2688, 0.9105], ["O", 0.1351, 0.7775, 0.8249], ["Mg", 0.5492, 0.1123, 0.8255], ["O", 0.3864, 0.5374, 0.9151], ["O", 0.6653, 0.1688, 0.681], ["O", 0.907, 0.1417, 0.7825], ["O", 0.0452, 0.0916, 0.8361], ["Mg", 0.6545, 0.3138, 0.7121], ["Mg", 0.1596, 0.3043, 0.7107], ["Mg", 0.6673, 0.9966, 0.6565], ["O", 0.3453, 0.4832, 0.6896], ["Mg", 0.3711, 0.3405, 0.8263], ["O", 0.0027, 0.9911, 0.6318], ["Mg", 0.4944, 0.9879, 0.7038], ["Zr", 0.9714, 0.1581, 0.9373], ["O", 0.7521, 0.0267, 0.8533], ["Zr", 0.1105, 0.1464, 0.7727], ["O", 0.6471, 0.6463, 0.676], ["O", 0.5913, 0.4201, 0.7425], ["O", 0.3322, 0.1703, 0.964], ["O", 0.4419, 0.5072, 0.8003], ["O", 0.9864, 0.4817, 0.6317]]}, "definitions": "The barrier for holes is the channel's valence edge less the insulator's, and that for electrons is the insulator's conduction edge less the channel's. By our own rule, the glass's valence edge passes over one filled level for every 20 anions, which in oxides usually puts it 0.2 to 0.7 eV under the highest, and with nitrogen can put it further. Its conduction edge passes over up to as many empty levels that are spread over fewer than ten atoms.", "run_times": ["r²SCAN and HSE06 on the channel's crystal (8 atoms): 8 s on 16 vCPUs (Intel Xeon).", "melt, quench and vibrations of the glass with PET-MAD, 6 runs (113 atoms): 1,947 to 2,046 s each on 4 vCPUs (AMD EPYC).", "r²SCAN relaxation of the glass in the DFT code, 6 runs (113 atoms): 136 to 338 s each on 16 vCPUs (AMD EPYC, Intel Xeon).", "levels of the glass in the DFT code, once with HSE06 and twice with dielectric-dependent PBE0, 6 runs (113 atoms): 216 to 600 s each on 16 vCPUs (AMD EPYC, Intel Xeon).", "melt and quench of the insulator on the channel with PET-MAD, 10 runs (288 atoms): 755 to 1,910 s each on 16 vCPUs (AMD EPYC, Intel Xeon).", "r²SCAN relaxation of the stack in the DFT code, 10 runs (384 atoms): 189 to 388 s each on 16 vCPUs (AMD EPYC, Intel Xeon)."]}